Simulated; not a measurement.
{"formula": "La2CuSbS6", "space_group": "P2_1/c", "property": "surface energy and work function", "of": {"face": "(0 0 1)", "terminations": ["half a plane of S, with CuSb at 0.46 Å beneath it as cut", "half a plane of S, with La2S2 at 1.86 Å beneath it as cut"]}, "method": {"name": "r²SCAN on a slab", "program": "dft", "known_error": "In our r²SCAN tests, work functions were 0.2 eV too low on average and up to 0.7 (37 faces of 16 crystals), and five elements' mean surface energies within 21% of measurement; compounds' are untested."}, "notes": ["The surface stress is rough: in our test on one face of a metal, it went from 0.8 to 1.9 N/m with the mesh and the thickness.", "The cut leaves half of one plane on each side, and a face that ends in a whole plane can have very different values.", "The slab's two sides differ, so its energy and stress are their means, and any pair of numbers is in the order of the terminations.", "The slab is bare and stoichiometric. A learned potential (PET-OMat) chose its cut and starting positions, from which r²SCAN relaxed it, with its middle held. A reconstruction may have been missed, and no other thickness was tried.", "The values leave out spin–orbit coupling.", "The remaining notes are on the crystal's structure and ground state.", "r²SCAN puts Cu's and Ag's filled d levels too high, so such a compound's gap is typically 0.6 to 1.1 eV too narrow, and can close."], "caution": "Some of these results are doubtful; see the notes after them.", "values": {"mean_surface_energy_J_per_m2": 0.52, "work_function_eV": [5.46, 4.16], "mean_tensile_surface_stress_averaged_over_directions_N_per_m": 0.0, "outer_atoms_move_out_from_slab_middle_A": [{"S": -0.05}, {"S": -0.38}]}, "structure": {"cell": {"a": 6.542, "b": 7.243, "c": 11.32, "beta": 124.36}, "sites": [["La", "4e", 0.2125, 0.1018, 0.7492], ["Cu", "2a", 0, 0, 0], ["Sb", "2d", 0.5, 0, 0.5], ["S", "4e", 0.1289, 0.1841, 0.4486], ["S", "4e", 0.266, 0.6886, 0.4513], ["S", "4e", 0.3517, 0.0208, 0.241]], "relaxed_in": "r²SCAN", "starting_structure": "a calculated one from the Alexandria database", "slab": {"atoms": 40, "thickness_A": 18.7, "surface_cell": {"a": 6.54, "b": 7.24, "gamma": 90.0}}}, "ground_state": {"method": "r²SCAN", "program": "dft", "energy_above_hull_meV_per_atom": 74, "magnetic_order": "none"}, "notes_on_the_results": {"notes": ["Relaxing forms new S–S bonds of 2.09 Å.", "It moves S atoms by up to 1.5 Å, so the values are of a face that has rearranged, and may no longer end as it was cut.", "The cut breaks 10.6 La–S (2.98 to 3.24 Å), 4.2 Cu–S (2.38 to 2.61 Å) and 4.2 Sb–S (2.52 to 2.53 Å) bonds per nm², for the two new faces together.", "Another cut of this face gives 0.55 J/m², as the mean of its two sides."]}, "run_times": {"this_property": ["The learned potential PET-OMat, first guess at the structure, which DFT may not use (20 atoms): 14 s on 4 vCPUs (AMD EPYC).", "The learned potential PET-OMat, screening and relaxations of candidate slabs, 3 runs (at most 112 atoms): from 1.8 min (1 face) to 6.7 min (15 faces) on 16 vCPUs (Intel Xeon), summing to 10 min.", "r²SCAN relaxation in a fixed cell, 5 runs (cell with vacuum): from 2.1 min (40 atoms, 30 k-points, 6 steps) to 4.8 min (60 atoms, 16 k-points, 7 steps) on 16 vCPUs (Intel Xeon), summing to 18 min.", "r²SCAN single point, 8 runs: from 40 s (20 atoms, 486 k-points) to 3.5 min (40 atoms, 72 k-points, cell with vacuum) on 16 vCPUs (Intel Xeon), summing to 17 min.", "r²SCAN single point with band energies, 2 runs (cell with vacuum): 1.8 min (40 atoms, 54 k-points, bands at 17 k-points) and 4.7 min (60 atoms, 36 k-points, bands at 14 k-points) on 16 vCPUs (Intel Xeon).", "Together these used 14 vCPU-hours.", "These runs were for 5 cuts of its faces together."]}}